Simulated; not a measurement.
{"series": "on hydroxylated α-Al₂O₃(0001), with 15.3 bridging OH per nm²: VL₄ binds at O–H and loses L as HL", "what_changes": "the ligand L", "about": "These values are gathered from the members' own records, and the series may have further members that aren't given here. A pair of members is compared in the methods that have both. The methods disagree on it if two put it in opposite orders, each by more than any stated margin, and it's otherwise too close to tell if one is within that margin. Signs are counted likewise. A percentage is null where the mean size is within the margin. Agreement between methods doesn't show that they're right.", "quantities": [{"quantity": "the barrier from the lowest earlier minimum on the surface to the saddle, in eV"}, {"quantity": "the largest rise on the whole way from the reactants to the products, any desorption included, in eV"}, {"quantity": "the saddle's energy from the gas, in eV", "methods_and_checks": ["Plane-wave PAW DFT on slabs in the DFT code, with no zero-point terms. A learned potential proposed the structures, r²SCAN+rVV10 converged them, and any other method is a single point on those. This sort of step missed our check against measurements. Against 4 measured apparent activation energies, of silanes with silica's OH and of water with Al–CH₃, with zero-point terms added, r²SCAN+rVV10 was off by 0.27 eV on average (31% of their mean size), and too low in 2. On the same structures the error was 0.26 eV (30%) in HSE06-D3(BJ), 0.28 eV (33%) in rev-vdW-DF2, 0.48 eV (56%) in RPBE. Of 5 differences over 0.3 eV between those cases, r²SCAN+rVV10 had the right sign in 3, and was off by 0.45 eV (55%) on average. One reference was measured in supercritical CO₂, and one is our slope through two measured rates. No barrier of a metal precursor, or on a nitride, was checked. As a rough test of energies, one molecule's ligand exchanges in r²SCAN+rVV10 released this share of a whole cycle's measured heat, which includes the film's condensation: 72% for Al₂O₃. RPBE has no dispersion term, so can put a state that dispersion binds, as it does a large adsorbed molecule, far too high. The methods' agreement is therefore also counted without it."], "members": [{"member": "Cl", "note": "Its own record lists a doubt.", "r²SCAN+rVV10": -0.54, "HSE06-D3(BJ)": -0.74, "rev-vdW-DF2": -0.36, "RPBE": 1.23}, {"member": "NMe₂", "r²SCAN+rVV10": 0.37, "HSE06-D3(BJ)": 0.38, "rev-vdW-DF2": 0.49, "RPBE": 2.77, "ωB97M-V": 0.35}], "agreement": {"margin": 0.03, "all methods but RPBE": {"on_each_member's_sign": {"agree": 2, "disagree": 0}, "on_each_pair's_order": {"agree": 1, "disagree": 0}}, "all methods": {"on_each_member's_sign": {"agree": 1, "disagree": 1}, "on_each_pair's_order": {"agree": 1, "disagree": 0}}, "HSE06-D3(BJ) against r²SCAN+rVV10": {"on_each_member's_sign": {"agree": 2, "disagree": 0}, "on_each_pair's_order": {"agree": 1, "disagree": 0}, "mean_difference": -0.095, "mean_absolute_difference_as_percent_of_the_mean_size": 23.1, "mean_absolute_difference_in_changes_between_members_as_percent_of_their_mean_size": 23.1}, "rev-vdW-DF2 against r²SCAN+rVV10": {"on_each_member's_sign": {"agree": 2, "disagree": 0}, "on_each_pair's_order": {"agree": 1, "disagree": 0}, "mean_difference": 0.15, "mean_absolute_difference_as_percent_of_the_mean_size": 33.0, "mean_absolute_difference_in_changes_between_members_as_percent_of_their_mean_size": 6.6}, "RPBE against r²SCAN+rVV10": {"on_each_member's_sign": {"agree": 1, "disagree": 1}, "on_each_pair's_order": {"agree": 1, "disagree": 0}, "mean_difference": 2.08, "mean_absolute_difference_as_percent_of_the_mean_size": 458.2, "mean_absolute_difference_in_changes_between_members_as_percent_of_their_mean_size": 69.2}}}, {"quantity": "the adsorption energy, in eV", "methods_and_checks": ["Plane-wave PAW DFT on slabs in the DFT code, with no zero-point terms. A learned potential proposed the structures, r²SCAN+rVV10 converged them, and any other method is a single point on those. This sort of step missed our check against measurements. Against 4 measured apparent activation energies, of silanes with silica's OH and of water with Al–CH₃, with zero-point terms added, r²SCAN+rVV10 was off by 0.27 eV on average (31% of their mean size), and too low in 2. On the same structures the error was 0.26 eV (30%) in HSE06-D3(BJ), 0.28 eV (33%) in rev-vdW-DF2, 0.48 eV (56%) in RPBE. Of 5 differences over 0.3 eV between those cases, r²SCAN+rVV10 had the right sign in 3, and was off by 0.45 eV (55%) on average. One reference was measured in supercritical CO₂, and one is our slope through two measured rates. No barrier of a metal precursor, or on a nitride, was checked. As a rough test of energies, one molecule's ligand exchanges in r²SCAN+rVV10 released this share of a whole cycle's measured heat, which includes the film's condensation: 72% for Al₂O₃. RPBE has no dispersion term, so can put a state that dispersion binds, as it does a large adsorbed molecule, far too high. The methods' agreement is therefore also counted without it."], "members": [{"member": "Cl", "note": "Its own record lists a doubt. In its adsorbed state a bond of the surface's own has already changed.", "r²SCAN+rVV10": -1.78, "HSE06-D3(BJ)": -2.07, "rev-vdW-DF2": -1.62, "RPBE": -0.28}, {"member": "NMe₂", "r²SCAN+rVV10": -0.81, "HSE06-D3(BJ)": -0.89, "rev-vdW-DF2": -0.66, "RPBE": 0.5, "ωB97M-V": -0.86}], "agreement": {"margin": 0.03, "all methods but RPBE": {"on_each_member's_sign": {"agree": 2, "disagree": 0}, "on_each_pair's_order": {"agree": 1, "disagree": 0}}, "all methods": {"on_each_member's_sign": {"agree": 1, "disagree": 1}, "on_each_pair's_order": {"agree": 1, "disagree": 0}}, "HSE06-D3(BJ) against r²SCAN+rVV10": {"on_each_member's_sign": {"agree": 2, "disagree": 0}, "on_each_pair's_order": {"agree": 1, "disagree": 0}, "mean_difference": -0.185, "mean_absolute_difference_as_percent_of_the_mean_size": 14.3, "mean_absolute_difference_in_changes_between_members_as_percent_of_their_mean_size": 21.6}, "rev-vdW-DF2 against r²SCAN+rVV10": {"on_each_member's_sign": {"agree": 2, "disagree": 0}, "on_each_pair's_order": {"agree": 1, "disagree": 0}, "mean_difference": 0.155, "mean_absolute_difference_as_percent_of_the_mean_size": 12.0, "mean_absolute_difference_in_changes_between_members_as_percent_of_their_mean_size": 1.0}, "RPBE against r²SCAN+rVV10": {"on_each_member's_sign": {"agree": 1, "disagree": 1}, "on_each_pair's_order": {"agree": 1, "disagree": 0}, "mean_difference": 1.41, "mean_absolute_difference_as_percent_of_the_mean_size": 108.5, "mean_absolute_difference_in_changes_between_members_as_percent_of_their_mean_size": 19.6}}}, {"quantity": "the reaction energy, in eV", "methods_and_checks": ["Plane-wave PAW DFT on slabs in the DFT code, with no zero-point terms. A learned potential proposed the structures, r²SCAN+rVV10 converged them, and any other method is a single point on those. This sort of step missed our check against measurements. Against 4 measured apparent activation energies, of silanes with silica's OH and of water with Al–CH₃, with zero-point terms added, r²SCAN+rVV10 was off by 0.27 eV on average (31% of their mean size), and too low in 2. On the same structures the error was 0.26 eV (30%) in HSE06-D3(BJ), 0.28 eV (33%) in rev-vdW-DF2, 0.48 eV (56%) in RPBE. Of 5 differences over 0.3 eV between those cases, r²SCAN+rVV10 had the right sign in 3, and was off by 0.45 eV (55%) on average. One reference was measured in supercritical CO₂, and one is our slope through two measured rates. No barrier of a metal precursor, or on a nitride, was checked. As a rough test of energies, one molecule's ligand exchanges in r²SCAN+rVV10 released this share of a whole cycle's measured heat, which includes the film's condensation: 72% for Al₂O₃. RPBE has no dispersion term, so can put a state that dispersion binds, as it does a large adsorbed molecule, far too high. The methods' agreement is therefore also counted without it."], "members": [{"member": "Cl", "note": "Its own record lists a doubt.", "r²SCAN+rVV10": -1.43, "HSE06-D3(BJ)": -1.69, "rev-vdW-DF2": -1.24, "RPBE": -0.23}, {"member": "NMe₂", "r²SCAN+rVV10": -0.9, "HSE06-D3(BJ)": -1.07, "rev-vdW-DF2": -0.76, "RPBE": 0.68, "ωB97M-V": -0.96}], "agreement": {"margin": 0.03, "all methods but RPBE": {"on_each_member's_sign": {"agree": 2, "disagree": 0}, "on_each_pair's_order": {"agree": 1, "disagree": 0}}, "all methods": {"on_each_member's_sign": {"agree": 1, "disagree": 1}, "on_each_pair's_order": {"agree": 1, "disagree": 0}}, "HSE06-D3(BJ) against r²SCAN+rVV10": {"on_each_member's_sign": {"agree": 2, "disagree": 0}, "on_each_pair's_order": {"agree": 1, "disagree": 0}, "mean_difference": -0.215, "mean_absolute_difference_as_percent_of_the_mean_size": 18.5, "mean_absolute_difference_in_changes_between_members_as_percent_of_their_mean_size": 17.0}, "rev-vdW-DF2 against r²SCAN+rVV10": {"on_each_member's_sign": {"agree": 2, "disagree": 0}, "on_each_pair's_order": {"agree": 1, "disagree": 0}, "mean_difference": 0.165, "mean_absolute_difference_as_percent_of_the_mean_size": 14.2, "mean_absolute_difference_in_changes_between_members_as_percent_of_their_mean_size": 9.4}, "RPBE against r²SCAN+rVV10": {"on_each_member's_sign": {"agree": 1, "disagree": 1}, "on_each_pair's_order": {"agree": 1, "disagree": 0}, "mean_difference": 1.39, "mean_absolute_difference_as_percent_of_the_mean_size": 119.3, "mean_absolute_difference_in_changes_between_members_as_percent_of_their_mean_size": 71.7}}}]}